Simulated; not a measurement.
{"formula": "Ba3SiI2", "space_group": "Fddd", "property": "refractive index and optical absorption", "method": {"name": "r²SCAN+rVV10 by independent particles, moved to HSE06's gap, without excitons, local fields, phonons or spin–orbit coupling", "program": "dft", "known_error": "In our tests on 54 crystals with direct gaps over 1.2 eV, it missed the refractive index measured below the gap by 3% on average, while Abbe numbers were about a quarter too high, and absorption near the edge was often only half the measured."}, "caution": "Some of these results are doubtful; see the notes after them.", "structure": {"origin_choice": 2, "cell": {"a": 10.042, "b": 14.042, "c": 29.523}, "sites": [["Ba", "16e", 0.3347, 0.125, 0.125], ["Ba", "32h", 0.1099, 0.357, 0.2158], ["Si", "16g", 0.125, 0.125, 0.0408], ["I", "16g", 0.125, 0.125, 0.3789], ["I", "16g", 0.125, 0.125, 0.5479]], "relaxed_in": "r²SCAN+rVV10", "starting_structure": "a measured one from the Crystallography Open Database"}, "values": {"refractive_index_at_long_wavelengths": 2.95, "electronic_permittivity": 8.68, "refractive_index_at_589_nm": 2.46, "refractive_index_at_589_nm_by_polarisation": {"along a": 2.63, "along b": 2.36, "along c": 2.41}, "birefringence_at_long_wavelengths": 0.075, "birefringence_at_589_nm": 0.274, "abbe_number": null, "onset_of_direct_absorption_at_1_per_μm_eV": 0.71, "onset_above_band_gap_eV": 0.14, "onset_of_direct_absorption_at_10_per_μm_eV": 1.23, "direct_absorption_at_589_nm_per_μm": 19, "efficiency_of_an_ideal_solar_cell_0.5_μm_thick_by_direct_absorption_percent": 17.0}, "ground_state": {"method": "r²SCAN+rVV10", "program": "dft", "energy_above_hull_meV_per_atom": 0, "magnetic_order": "none"}, "notes_on_the_results": {"notes": ["Every transition is moved up by 0.30 eV, which makes the least direct gap 0.59 eV, as in HSE06. That is also its band gap, to within 0.02 eV.", "The transition across r²SCAN+rVV10's least direct gap, at Γ, is forbidden or nearly so: its Kane energy 2|p|²/m is under 0.01 eV. The first transition at that point whose mean Kane energy is 1 eV or more lies 2.17 eV higher.", "The polarisations' onsets lie close together: their spread, from where one reaches 1 per μm to where all do, is 0.02 eV.", "Up to 8 eV, the mean ε₂, smoothed by 0.1 eV, has peaks of 5.5 at 1.6 eV, 5.3 at 3.0 eV, 4.4 at 4.7 eV and 4.9 at 7.5 eV.", "Light of 589 nm lies above the direct gap, so the index there is the real part of a complex one, which we haven't tested and which can change fast with the wavelength. The mean index rises by 0.0356 from 656 to 486 nm, for an Abbe number of 41.0, which doesn't count, since the crystal absorbs at or near those wavelengths.", "Sunlight (AM1.5G) offers 63.4 mA/cm² above the band gap of 0.58 eV, of which a film 500 nm thick on a mirror, with no reflection at its front, absorbs 59.8. With only the radiative loss of a perfect absorber with that gap, a film's efficiency would be 17.0%. That is as uncertain as the absorption near the edge.", "The shift exceeds the gap that it corrects, so the strength of the absorption near the edge is uncertain. If p, d or f levels of I form a band edge, spin–orbit coupling mixes them, which can brighten a weak or forbidden transition, though not one that parity forbids.", "Where absorption is strong near so narrow a direct gap, a small error in that gap changes the index greatly, even at long wavelengths. So the index, the permittivity and any birefringence may be far off.", "The onsets share the error of HSE06's gap. In our tests on 27 semiconductors to which it gave under 1 eV, HSE06 missed the measured gap by 0.2 eV on average.", "The remaining notes are on the crystal's structure and ground state.", "The ground state's band edges weren't searched for again with spin–orbit coupling, so its gap with that may be too wide.", "In r²SCAN+rVV10, a gap as narrow as this crystal's is often half the real one, or less."]}, "run_times": {"this_property": ["HSE06 single point with band energies, 2 runs (24 atoms, 9 k-points): 28 s (bands at 4 k-points) and 35 s (bands at 6 k-points) on 32 vCPUs (AMD EPYC).", "r²SCAN+rVV10 single point with independent-particle optics (24 atoms, 32 k-points, 367 bands, k·p interpolation between the k-points): 97 s on 16 vCPUs (AMD EPYC).", "r²SCAN+rVV10 single point with independent-particle optics (24 atoms, 32 k-points, 1 k-point for the optics, 94 empty bands): 47 s on 16 vCPUs (AMD EPYC).", "Together these used 72 vCPU-minutes."]}}